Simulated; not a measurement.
{"formula": "BiTeI", "space_group": "P3m1", "property": "the optical frequencies, with the atoms that move in each", "method": {"name": "lattice dynamics at Γ, starting from the crystal as relaxed in PBE+D3", "program": "our DFT code", "run_in": "PBE+D3", "as_run": ["Our DFT code calculated the vibrations at Γ by perturbation theory in PBE+D3, for the relaxed crystal."], "in_general": "The harmonic frequencies at the zone centre of the primitive cell are calculated in the ground state's own method and magnetic order, for a metal or an insulator. They leave out the longitudinal shift, anharmonicity and the rest of the zone, so they can't show that a crystal is stable. Against 15 or more crystals' measurements, r²SCAN's and HSE06's highest frequency was typically 2 or 3% off, more if soft. Our DFT code gives the force constants, or VASP the forces on displaced atoms, from which our own scripts take them. The scripts impose the crystal's symmetry and the acoustic sum rule, and find the modes.", "caveats": ["It is sometimes given in P3, a subgroup of this structure's P3m1."]}, "notes": ["Our DFT code calculated the vibrations at Γ by perturbation theory in PBE+D3, for the relaxed crystal."], "values": {"lowest_optical_vibration_at_Γ_in_cm⁻¹": 64, "highest_vibration_at_Γ_without_the_longitudinal_shift_in_cm⁻¹": 151}, "structure": {"cell": {"a": 4.343, "c": 6.831}, "sites": [["Bi", "1a", 0, 0, 0], ["Te", "1b", "1/3", "2/3", 0.2517], ["I", "1c", "2/3", "1/3", 0.6913]], "relaxed_in": "PBE+D3", "starting_structure": "a calculated one from the Materials Project"}, "notes_on_the_results": {"notes": ["Optical vibrations at Γ in cm⁻¹, each with the element that has the largest share of its kinetic energy: 64 (×2, 67% I), 98 (71% I), 108 (×2, 72% Te), 151 (53% Te). In a polar crystal these are the transverse frequencies.", "Each element's frequency in cm⁻¹, if one of its atoms moved in every primitive cell, all in step, with the other atoms held, as a root mean square over sites and directions: Bi 80, Te 101 and I 68. The root mean square of all the frequencies at Γ, with the three acoustic ones as zero, is 84 cm⁻¹."]}, "run_times": {"this_calculation": ["Our DFT code, PBE+D3 DFPT Γ-point phonons with their ground state (3 atoms, 240 k-points): 99 s on 4 vCPUs (Intel Xeon)."]}}